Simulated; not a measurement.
{"formula": "Ba6Ge25", "space_group": "P4_132", "property": "sound speeds, the Debye temperature, and rough estimates of the thermal conductivity", "method": {"name": "Christoffel's equation for sound, starting from the crystal as relaxed in BLYP", "program": "dft", "run_in": "BLYP", "by_quantity": ["Debye temperature, longitudinal speed of sound, transverse speed of sound: BLYP, from the elastic constants"], "in_general": "The elastic constants, from strained cells in the ground state's own method, give the speeds and the Debye temperature. Cahill's model gives the conductivity of a glass, and Slack's formula a rough one for the crystal, with no scattering calculated and the anharmonicity guessed from Poisson's ratio. In our test on 51 measured crystals, with r²SCAN's elastic constants, Slack's was typically off by a factor of 2.6, either way. The ground state's own program gives the stresses. Our own scripts fit the elastic constants to them, and apply the published formulas."}, "caution": "Some of these results are doubtful; see the notes after them.", "values": {"longitudinal_sound_speed_of_a_polycrystal_in_km/s": 3.18, "shear_sound_speed_of_a_polycrystal_in_km/s": 1.72, "Debye_mean_of_the_sound_speeds_in_km/s": 1.92, "highest_sound_speed_in_any_direction_in_km/s": 3.21, "lowest_sound_speed_in_any_direction_in_km/s": 1.67, "acoustic_impedance_of_a_polycrystal_in_MRayl": 15.8, "Debye_temperature_from_the_elastic_constants_in_K": 187, "least_lattice_thermal_conductivity_at_300_K_by_Cahill's_model_in_W/(m_K)": 0.38, "lattice_thermal_conductivity_at_300_K_by_Slack's_formula_in_W/(m_K)": null}, "structure": {"cell": {"a": 15.243}, "sites": [["Ba", "4a", 0.375, 0.375, 0.375], ["Ba", "8c", 0.0555, 0.0555, 0.0555], ["Ba", "12d", 0.125, 0.184, 0.434], ["Ge", "8c", 0.2132, 0.2132, 0.2132], ["Ge", "8c", 0.8262, 0.8262, 0.8262], ["Ge", "12d", 0.125, 0.825, 0.075], ["Ge", "24e", -0.0045, 0.2922, 0.0423], ["Ge", "24e", 0.0102, 0.3701, 0.3194], ["Ge", "24e", 0.0883, 0.5821, 0.6467]], "relaxed_in": "BLYP", "starting_structure": "a measured one from the Crystallography Open Database"}, "notes_on_the_results": {"notes": ["Sound, from the elastic constants by the DFT code's BLYP: in a polycrystal 3.18 km/s lengthwise and 1.72 in shear, from a bulk modulus of 30.6 GPa, a shear modulus of 14.7 GPa and a density of 4.95 g/cm³. Its acoustic impedance is 15.8 MRayl.", "The three waves' speeds in km/s are 3.14, 1.76 and 1.76 along a. Over all directions they range from 1.67 to 3.21.", "Debye temperature: 187 K, from a mean speed of 1.92 km/s, which is over the single crystal's directions and weights the slowest waves most.", "Cahill's model gives 0.38 W/(m K) at 300 K for the conductivity that its lattice would have as a glass, which is roughly the least that it could have.", "In BLYP it is a metal, whose electrons carry and scatter heat, so Slack's estimate is left out.", "A strain moves atoms by up to 0.17 Å, so a constant may depend on the strain's size."]}, "run_times": {"this_calculation": ["BLYP relaxation in a fixed cell for the elastic constants, 6 runs (124 atoms, 4×4×4 k-mesh): from 36 min (6 steps) to 6.9 h (10 steps) on 32 vCPUs, summing to 24 h.", "BLYP relaxation in a fixed cell for the elastic constants (124 atoms, 4×4×4 k-mesh, 6 steps): 3.8 h on 16 vCPUs (AMD EPYC).", "BLYP single point for the elastic constants (124 atoms, 4×4×4 k-mesh): 50 min on 16 vCPUs (Intel Xeon).", "Together these used 829 vCPU-hours."]}}